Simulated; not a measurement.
{"formula": "MgRh2Se4", "space_group": "Fd-3m", "property": "dielectric response", "method": {"name": "r²SCAN perturbation theory, at 0 K", "program": "dft", "known_error": "In our tests against measurements, in r²SCAN, electronic permittivities over 5, in transition metals' compounds, were typically 16% too high (12 crystals), and static ones under 20 in those compounds were 13% off (10, mostly measured at room temperature)."}, "notes": ["In our tests on crystals that have gaps under 1.5 eV and no Pb or Bi, the electronic permittivity was up to 40% off.", "The indices and the reflectance, at normal incidence, hold well below the gap and above the vibrations, and the polarisability is by Clausius and Mossotti's relation.", "Tensors have x along a and y in the plane of a and b, and a Born tensor is that of the atom at its site's listed position, with a row for each direction of the field.", "The listed frequencies are harmonic, at Γ and transverse, with each degenerate set given once. Stability away from Γ wasn't calculated."], "caution": "Some of these results are doubtful; see the notes after them.", "structure": {"origin_choice": 2, "cell": {"a": 10.62}, "sites": [["Mg", "8a", 0.125, 0.125, 0.125], ["Rh", "16d", 0.5, 0.5, 0.5], ["Se", "32e", 0.2653, 0.2653, 0.2653]], "relaxed_in": "r²SCAN", "starting_structure": "a calculated one from the Alexandria database"}, "values": {"static_permittivity": 13.4, "electronic_permittivity": 12.3, "ionic_permittivity": 1.11, "refractive_index": 3.51, "principal_refractive_indices": [3.505, 3.505, 3.505], "birefringence": 0.0, "reflectance_below_the_gap": 0.309, "electronic_polarisability_Å3_per_formula_unit": 28.2, "static_permittivity_tensor": [[13.4, 0, 0], [0, 13.4, 0], [0, 0, 13.4]], "electronic_permittivity_tensor": [[12.3, 0, 0], [0, 12.3, 0], [0, 0, 12.3]], "born_charges_e": [{"site": "Mg", "mean": 1.89}, {"site": "Rh", "mean": 0.82, "tensor": [[0.82, 0.61, 0.61], [0.61, 0.82, 0.61], [0.61, 0.61, 0.82]]}, {"site": "Se", "mean": -0.88, "tensor": [[-0.88, 0.06, 0.06], [0.06, -0.88, 0.06], [0.06, 0.06, -0.88]]}], "infrared_active_frequencies_cm-1": [132, 230, 247, 277], "permittivity_that_each_adds": [0.2, 0.09, 0.03, 0.79], "other_optical_frequencies_cm-1": [93, 139, 160, 160, 172, 202, 210, 224, 232, 237, 242, 293], "highest_polar_longitudinal_frequency_cm-1": 286}, "ground_state": {"method": "r²SCAN", "program": "dft", "energy_above_hull_meV_per_atom": 32, "magnetic_order": "none"}, "notes_on_the_results": {"notes": ["The k-mesh may be coarse for the vibrations. It wasn't refined further, since a small error in their forces would change the static permittivity by under 4%.", "The least direct gap is only 0.98 eV in r²SCAN, whose gaps are usually too narrow, so the electronic permittivity and the figures that grow with it may be too large. In our tests r²SCAN's ε∞ was 7% above measurement in GaAs, but 29% in Cu₂O, whose band edge has d states.", "Of the 1.11 that the ions add to the mean permittivity, 0.79 comes from the vibration at 277 cm⁻¹ (kinetic energy 53% Mg, 32% Se and 15% Rh) and 0.20 from that at 132 cm⁻¹ (56% Se, 28% Rh and 17% Mg). The polar vibrations' mean frequency, weighted by what each adds and taken over inverse squares, is 214 cm⁻¹.", "The lowest optical vibration's kinetic energy is 60% Se and 40% Rh, and the highest one's 70% Mg and 30% Se.", "The structure's symmetry forbids piezoelectricity.", "The remaining notes are on the crystal's structure and ground state.", "At its size, the gap in r²SCAN is typically 20 to 40% too narrow, by our tests, and can be under half the real one."]}, "run_times": {"this_property": ["r²SCAN DFPT Γ-point phonons, permittivity and Born charges with their ground state (14 atoms, 4×4×4 k-mesh, 6×6×6 k-mesh for the density and further k-points of its own for the field's response): 67 s on 16 vCPUs (AMD EPYC)."]}}